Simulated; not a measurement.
{"formula": "Cm2SeCl4", "space_group": "C2/c", "property": "electric field gradients and quadrupole couplings", "method": {"name": "r²SCAN+rVV10", "program": "dft", "known_error": "In our tests on 74 crystals, none a known magnet or with a U, 83 quadrupole couplings lay typically 10% from the measured ones, but small ones can be far off, and in four salts with nearly degenerate d orbitals Fe's Mössbauer splittings were mostly 1.6 to 3 times too large."}, "notes": ["The gradients are for atoms at rest. Vzz is the tensor's principal value of largest size. A coupling is the size of eQVzz/h, for the isotope's tabulated quadrupole moment Q (Stone, IAEA, INDC(NDS)-0833, 2021). A site's number counts its element's sites in the structure's order.", "Spin–orbit coupling is left out, which can move the gradients at and beside Cm. In our tests it moved some heavy elements' by next to nothing, and Bi's in Bi₂Se₃ by over half.", "The gradients are those of the magnetic state, whose order, uneven filling of the orbitals or slight distortion can give a site a gradient or an asymmetry that the structure's symmetry forbids. Where it makes a site's atoms differ, the largest is given. An NQR line leaves out the hyperfine field of that order, which would split it.", "The remaining notes are on the crystal's structure and ground state.", "Nearly all the compounds of Cm from which the hull is built are copies of like elements' compounds, so a missing competing phase is likelier than usual.", "The gap of a halide in r²SCAN+rVV10 is typically 25 to 35% too narrow, by our tests.", "With spin–orbit coupling a gap in r²SCAN+rVV10 is usually too narrow, so it needn't be nearer the real one than the gap without.", "r²SCAN+rVV10 can choose the wrong magnetic order, or give one to a crystal that really has none."], "structure": {"cell": {"a": 15.493, "b": 6.435, "c": 7.124, "beta": 97.36}, "sites": [["Cm", "8f", 0.1116, 0.2116, 0.0822], ["Se", "4e", 0, 0.9241, 0.25], ["Cl", "8f", 0.0892, 0.3993, 0.4208], ["Cl", "8f", 0.2218, 0.0739, 0.8245]], "relaxed_in": "r²SCAN+rVV10", "starting_structure": "a guess, made by putting other elements into another crystal's structure, with its cell estimated from like compounds, by learned potentials and a fit to DFT's volumes"}, "values": {"sites": {"Cm": {"Vzz_1e21_V_per_m2": null}, "Se": {"Vzz_1e21_V_per_m2": 3.13, "asymmetry": 0.2}, "Cl1": {"Vzz_1e21_V_per_m2": 6.02, "asymmetry": 0.69, "Vzz_axis": "at 17° to its shortest bond (to Cm)", "isotope": "35Cl", "quadrupole_coupling_size_MHz": 11.9, "highest_NQR_line_MHz": 6.4}, "Cl2": {"Vzz_1e21_V_per_m2": -7.08, "asymmetry": 0.49, "Vzz_axis": "at 84° to its shortest bond (to Cm)", "isotope": "35Cl", "quadrupole_coupling_size_MHz": 14.0, "highest_NQR_line_MHz": 7.26}}}, "ground_state": {"method": "r²SCAN+rVV10", "program": "dft", "energy_above_hull_meV_per_atom": 19, "magnetic_order": "antiferromagnetic"}, "notes_on_the_results": {"notes": ["In 10²¹ V/m², Vzz comes out as +21.6 (asymmetry 0.63) at Cm. That isn't given as a value, since the f shell may be partly filled, and this calculation can't be relied on for which of its orbitals are filled.", "By Löwdin's projections, Cl1's p orbital along the axis of Vzz holds 1.72 electrons, and the two across it 1.84 each on average; Cl2's p orbital along the axis of Vzz holds 1.88 electrons, and the two across it 1.76 each on average. These counts move charge from anions to cations, so they compare only between sites with like neighbours, and to about 0.03 electron. In our tests an imbalance of under 0.2 electron followed the gradient poorly."]}, "run_times": {"this_property": ["r²SCAN+rVV10 single point with electric field gradients (14 atoms, 120 k-points, spin-polarised): 68 s on 16 vCPUs (Intel Xeon).", "r²SCAN+rVV10 single point (14 atoms, 120 k-points, spin-polarised): 83 s on 16 vCPUs (Intel Xeon).", "Together these used 40 vCPU-minutes."]}}